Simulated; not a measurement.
{"formula": "CaCu2Al2", "space_group": "I4/mmm", "property": "relaxed structure and formation energy", "method": {"name": "r²SCAN", "program": "dft", "known_error": "On alloys and other crystals with few anions or none in our tests, it missed measured formation enthalpies by 0.05 eV per atom and volumes by 1.5% on average. Its competing phases and elements may have used any of our builds. Put on one zero, their energies agreed within 0.13 meV per atom in nine of ten, but about one magnetic run in fifty ended in another state."}, "notes": ["A learned potential took the relaxation's first steps, and DFT finished it. No distortion of lower symmetry was looked for, except any that an order of spins or orbitals brings, so the crystal may be unstable against one.", "The hull is built from a list of measured and predicted phases of these elements, in the same method. Most of those were relaxed by a learned potential and then loosely by DFT, which in a few left the potential's cell as it was.", "In our tests the cohesive energies of 22 transition metals missed by 0.4 eV per atom on average, and a compound carries its elements' errors in proportion.", "The states at the Fermi level are averaged over about 0.1 eV.", "The formation energy is relative to fcc Ca, fcc Cu and fcc Al."], "values": {"formation_energy_eV_per_atom": -0.222, "energy_above_hull_meV_per_atom": 109, "cohesive_energy_eV_per_atom": 3.63, "band_gap_eV": 0.0, "states_at_fermi_level_per_eV_per_atom": 0.46, "unenhanced_sommerfeld_coefficient_mJ_per_K2_per_mol_of_atoms": 1.1, "density_g_per_cm3": 4.02, "volume_Å3_per_atom": 18.25, "magnetic_order": "none", "dimensions_of_bonding": 3, "is_polar": false, "nearest_neighbours_Å": {"Cu–Al": 2.43, "Ca–Cu": 3.26}, "neighbours": {"Ca": "8 Cu at 3.26 Å and 10 Al (8 at 3.33 and 2 at 3.57 Å)", "Cu": "4 Al at 2.43 Å, 4 Cu at 3.05 Å and 4 Ca at 3.26 Å", "Al": "4 Cu at 2.43 Å, 1 Al at 2.66 Å and 5 Ca (4 at 3.33 and 1 at 3.57 Å)"}, "lowest_mixture_of_other_formulas": [{"formula": "CaCuAl2", "space_group": "Cmcm", "share_of_atoms": 0.4, "formation_energy_eV_per_atom": -0.362, "structure_is_by_analogy": true}, {"formula": "CaCu2Al", "space_group": "P6_3/mmc", "share_of_atoms": 0.3, "formation_energy_eV_per_atom": -0.279, "structure_is_from": "Alexandria"}, {"formula": "CaCu6Al5", "space_group": "Fddd", "share_of_atoms": 0.3, "formation_energy_eV_per_atom": -0.342, "structure_is_by_analogy": true}], "energy_above_that_mixture_meV_per_atom": 109}, "structure": {"cell": {"a": 4.316, "c": 9.797}, "sites": [["Ca", "2a", 0, 0, 0], ["Cu", "4d", 0, 0.5, 0.25], ["Al", "4e", 0, 0, 0.3641]], "relaxed_in": "r²SCAN", "before_relaxation": {"source": "a calculated one from the Alexandria database", "space_group": "I4/mmm", "cell": {"a": 4.362, "c": 9.787}, "sites": [["Ca", "2a", 0, 0, 0], ["Cu", "4d", 0, 0.5, 0.25], ["Al", "4e", 0, 0, 0.3649]]}}, "notes_on_the_results": {"notes": ["Another structure of this formula, one from Alexandria in space group I4/mmm too but with its atoms arranged differently, lies 64 meV per atom below the crystal. That structure has a formation energy of −0.286 eV per atom and 17.7 Å³ per atom, and is listed with 5 atoms in its primitive cell. On its own mesh of k-points, that structure's gap is zero in r²SCAN.", "No lower state came from starting with parallel spins."]}, "run_times": {"relaxation_and_ground_state": ["The learned potential PET-MAD, first guess at the structure, which DFT may not use (5 atoms): 14 s on 4 vCPUs (AMD EPYC).", "r²SCAN single point, 5 runs (5 atoms): from 5 s (400 k-points, light settings) to 11 s (128 k-points, spin-polarised) on 4 vCPUs (Intel Xeon), summing to 45 s.", "r²SCAN relaxation, 2 runs (5 atoms): 20 s (400 k-points, 6 steps) and 20 s (972 k-points, 5 steps) on 4 vCPUs (Intel Xeon).", "r²SCAN single point with band energies (5 atoms, 512 k-points, bands at 210 k-points): 23 s on 4 vCPUs (Intel Xeon).", "Together these used 8.1 vCPU-minutes."]}}